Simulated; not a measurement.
{"property": "core-level binding energies and their shifts (XPS)", "surface": "hydroxylated α-Al₂O₃(0001), with 15.3 bridging OH per nm²", "species": "AlEt3 (triethylaluminium), adsorbed whole. Its Al is bonded to 1 O of the surface.", "structure_from": "r²SCAN+rVV10 in our DFT code relaxed it, after a search with a learned potential. It's the lowest structure found in which the adsorbate stays whole, and its reactions, which may lead lower, weren't searched for. In that functional it lies at -1.82 eV from the clean slab and the free adsorbate.", "series": ["Core levels after adsorption of compounds of Al on hydroxylated α-Al₂O₃(0001), with 15.3 bridging OH per nm², changing the ligands", "Core levels after adsorption of the compounds MEt3 on hydroxylated α-Al₂O₃(0001), with 15.3 bridging OH per nm², changing the central atom M", "Core levels after adsorption of AlEt3 on hydroxylated crystalline oxides, changing the oxide", "Core levels after adsorption of AlEt3 on the metals, nitrides and oxides that meet in selective deposition, changing the surface", "Core levels after adsorption of AlEt3 on α-Al₂O₃(0001), changing how the surface is ended"], "slab": "The slab was cut from the bulk crystal, with 4 Al–O₃–Al layers, of which the lowest is held. Each outer Al was replaced by three H. Its back is bare and relaxed. Here its cell has 50 Al, 84 O, 36 H and 6 C in all, on 1.37 nm², which makes 0.73 of the added species per nm².", "definition": "A binding energy is the energy that takes one electron out of that atom's core shell, with the other electrons relaxed and the nuclei held, as in the main line of an X-ray photoelectron spectrum (XPS). It counts from the clean face's vacuum level, with the substrate's own lines held where they are on the clean face, as spectra are aligned in practice. A measured spectrum counts from the sample's Fermi level, and so lies several eV lower, so it's the distances between the lines here, the substrate's included, that compare with one. A shift is this line less the other, so that a positive one is a higher binding energy. Its initial-state part is the change in the depth of the shell's Kohn–Sham level without a hole, and its final-state part is the rest, which is negative where the hole is better screened. Satellites, multiplets and vibrations are left out.", "method": "Plane-wave PAW DFT in VASP 6.6.1, in r²SCAN, HSE06 and PBEsol, all on that one structure, with a cutoff of 450 eV, real-space projectors, Gaussian smearing of 0.05 eV, the Γ point, and the Coulomb kernel cut off across the vacuum. The PAW files are Al_GW, O, H and C. Each energy is the difference of two self-consistent total energies, with and without the hole (ΔSCF). The hole is spherical and has no spin, and the rest of the core is frozen. The runs have no spin. The electron leaves the slab. Our own classical correction turns the thin slab, with a hole in every cell, into a thick solid with one hole. It treats the hole as a charge in a layered dielectric (after Komsa and Pasquarello, Phys. Rev. Lett. 110, 095505, 2013), whose permittivity is the slab's own answer to a field in r²SCAN. With a hole the bands' fillings are held, with few or no empty bands, so VASP's warnings of too few bands and of their order are expected. The energy is minimised until a step gains under 3 meV, or for at most 16 steps (twice, if those still gain over 30), in PBEsol from the ground state's orbitals, and then in each other functional from the last one's. That aims at the state which grows out of the ground state, though where the hole pulls an empty level down, electrons can drift into it. Charges are Bader's, from critic2, and count the hole's own. They're only a rough guide to a shift, since a hole makes its atom's basin swell, and the border between two atoms of one element moves easily. So a species' gain of Bader electrons overstates what the hole draws from the slab, most of all where its atom is bonded to the surface. A bond here is a distance within about 0.4 Å of the sum of two covalent radii.", "scale": "The calculation gives only differences, so each functional is made to match one measured line of each element, which no shift depends on: Al 2p3/2 at 72.7 eV from the Fermi level in aluminium (as given by Preobrajenski et al., 2021), with HSE06 made to match r²SCAN on AlCl3 gas instead; C 1s at 290.84 eV in CH4 gas (as given by Wang and Chong, 2025); O 1s at 539.9 eV in H2O gas (as given by Ozaki et al., 2016). ", "known_errors": "Our lab check was on OH, water and small molecules on oxides, half of them on TiO₂. r²SCAN missed 14 measured shifts between two lines of one element in one sample by 0.30 eV on average, or 11% of their mean size (HSE06 by 0.31 eV and PBEsol by 0.29 eV), and by 1.1 at most, and had the right sign in 14 of the 14 of 0.2 eV or more. It missed 4 distances between lines of unlike elements by 0.34 eV on average, or 0.16% (HSE06 by 0.26 eV and PBEsol by 0.53 eV), and by 0.5 at most. That met our own marks. It had no case like this one, with such a species on this sort of substrate, so these values' errors may be larger. The scale of Al is set in a metallic crystal, and carries over to other materials less well. On such scales r²SCAN's binding energies of gases were off from measurements by -0.1 to +0.1 eV for Sn, -1.2 to -0.3 eV for Ti, -1.1 to -0.3 eV for Cr, +0.3 to +0.4 eV for Fe and +0.2 to +0.9 eV for Co (at most 0.3%), and no other element was tested. A distance between such a line and another element's has that error too, and shifts between like compounds should be surer. On the molecules by which we chose the PAW files, r²SCAN's shifts differed on average from those of all-electron PySCF, whose whole core relaxes, by 0.15 eV for Al (6%; 6 molecules; 0.09 eV in the final-state part alone), 0.05 eV for C (1%; 10 molecules; 0.03 eV in the final-state part alone) and 0.03 eV for O (2%; 8 molecules; 0.05 eV in the final-state part alone). In tests on a few insulators and semiconductors, a line moved by 0.03 eV on average and 0.16 at most with the holes twice as far apart, at the same coverage (21 holes, in PBEsol); by 0.03 eV on average and 0.10 at most with a thicker slab (9 holes, in PBEsol); by 0.01 eV on average and 0.08 at most with a finer k-mesh (15 holes, in PBEsol); by 0.03 eV on average and 0.13 at most with a cutoff of 600 eV and exact projectors (9 holes, in r²SCAN). Between our thin slabs of one compound, the distance of the substrate's own lines from each other varies by up to about 0.4 eV (0.7 in SrTiO₃). No shift of a surface species from a free molecule was checked against measurements, and such a one also has the error of the face's vacuum level. The lines are for this coverage, and include the field of the species in the other cells. In three PBEsol tests outside metals, a quarter of the coverage moved a line by 0.14 to 0.37 eV, or 14 to 27% of the species' change to the vacuum level. A line also depends on its structure: bonds 0.02 Å shorter moved one molecule's Hf 4f by 0.22 eV.", "substrate": {"about": "Its own lines are of a hole on one atom near the clean slab's middle, which is only 4 Å under its outermost atoms, moved by their initial-state shifts to the mean of that element's atoms there.", "binding_energy_eV": {"Al 2p3/2": {"r²SCAN": 77.52, "HSE06": 77.42, "PBEsol": 77.28}, "O 1s": {"r²SCAN": 534.24, "HSE06": 534.16, "PBEsol": 534.34}}, "standard_deviation_of_those_atoms'_levels_in_r²SCAN_eV": {"Al": 0.13, "O": 0.04}, "electronic_permittivity_in_the_slab's_middle_in_r²SCAN": 3.1, "change_of_the_vacuum_level_from_the_clean_face's_in_r²SCAN_eV": 0.77}, "lines": [{"line": "Al 2p3/2", "atom": "Al1", "which_is": "Al in AlEt3, bonded to 3 C, and to O of the surface", "atoms_like_it_with_itself": 1, "bond_lengths_ang": {"C": [2.0, 2.01, 2.01], "surface O": [1.94]}, "height_over_the_clean_face's_outermost_heavy_atom_ang": 2.1, "binding_energy_eV": {"r²SCAN": 76.64, "HSE06": 76.57, "PBEsol": 76.56}, "shifts": [{"from": "the substrate's own line", "eV": {"r²SCAN": -0.89, "HSE06": -0.85, "PBEsol": -0.72}, "initial-state_part_in_r²SCAN_eV": -0.83, "final-state_part_in_r²SCAN_eV": -0.06}, {"from": "free AlEt3's Al bonded to 3 C", "eV": {"r²SCAN": -2.27, "HSE06": -2.31, "PBEsol": -2.31}, "initial-state_part_in_r²SCAN_eV": -1.24, "final-state_part_in_r²SCAN_eV": -1.03}], "in_r²SCAN": {"bader_charge_without_and_with_the_hole_e": [2.31, 2.34], "species'_gain_of_bader_electrons_with_the_hole": 0.16, "correction_for_the_hole's_images_already_included_eV": 2.52}}, {"line": "C 1s", "atom": "C2", "which_is": "C in AlEt3, bonded to 2 H, C and Al", "atoms_like_it_with_itself": 3, "bond_lengths_ang": {"H": [1.1, 1.1], "C": [1.54], "Al": [2.01]}, "height_over_the_clean_face's_outermost_heavy_atom_ang": 2.8, "binding_energy_eV": {"r²SCAN": 287.55, "HSE06": 287.57, "PBEsol": 287.69}, "shifts": [{"from": "free AlEt3's C bonded to 2 H, C and Al", "eV": {"r²SCAN": -1.81, "HSE06": -1.83, "PBEsol": -1.79}, "initial-state_part_in_r²SCAN_eV": -0.94, "final-state_part_in_r²SCAN_eV": -0.87}], "in_r²SCAN": {"bader_charge_without_and_with_the_hole_e": [-0.63, -1.31], "species'_gain_of_bader_electrons_with_the_hole": 0.09, "range_of_the_like_atoms'_initial-state_shifts_from_this_one_eV": [-0.11, 0.03], "correction_for_the_hole's_images_already_included_eV": 2.58}}, {"line": "C 1s", "atom": "C3", "which_is": "C in AlEt3, bonded to 3 H and C", "atoms_like_it_with_itself": 3, "bond_lengths_ang": {"H": [1.09, 1.09, 1.1], "C": [1.54]}, "height_over_the_clean_face's_outermost_heavy_atom_ang": 3.0, "binding_energy_eV": {"r²SCAN": 288.61, "HSE06": 288.61, "PBEsol": 288.63}, "shifts": [{"from": "free AlEt3's C bonded to 3 H and C", "eV": {"r²SCAN": -1.74, "HSE06": -1.74, "PBEsol": -1.74}, "initial-state_part_in_r²SCAN_eV": -0.84, "final-state_part_in_r²SCAN_eV": -0.9}], "in_r²SCAN": {"bader_charge_without_and_with_the_hole_e": [0.02, -1.09], "species'_gain_of_bader_electrons_with_the_hole": 0.07, "range_of_the_like_atoms'_initial-state_shifts_from_this_one_eV": [-0.01, 0.09], "correction_for_the_hole's_images_already_included_eV": 2.6}}, {"line": "O 1s", "atom": "O4", "which_is": "surface O bonded to H and 2 Al, and to Al of the species", "atoms_like_it_with_itself": 1, "bond_lengths_ang": {"H": [0.99], "Al": [1.91, 2.16], "species Al": [1.94]}, "hydrogen_bonds": ["donated to O, 2.04 Å from the H", "donated to O, 2.04 Å from the H"], "height_over_the_clean_face's_outermost_heavy_atom_ang": 0.2, "binding_energy_eV": {"r²SCAN": 536.36, "HSE06": 536.28, "PBEsol": 536.29}, "shifts": [{"from": "the substrate's own line", "eV": {"r²SCAN": 2.12, "HSE06": 2.13, "PBEsol": 1.95}, "initial-state_part_in_r²SCAN_eV": 1.72, "final-state_part_in_r²SCAN_eV": 0.4}], "in_r²SCAN": {"bader_charge_without_and_with_the_hole_e": [-1.57, null], "correction_for_the_hole's_images_already_included_eV": 2.31}}], "agreement_of_the_functionals": {"shifts_whose_sign_they_agree_on": 5, "shifts_whose_sign_they_disagree_on": 0, "their_mean_span": "0.09 eV, or 5% of the shifts' mean size"}, "clean_face's_top_atoms'_binding_energies_in_r²SCAN_eV": ["O bonded to H and 2 Al, 0.0 Å deep: 535.89", "Al bonded to 6 O, 0.9 Å deep: 77.47", "Al bonded to 6 O, 1.2 Å deep: 77.80", "O bonded to 4 Al, 2.2 Å deep: 534.48"], "structure": {"about": "In Å, with z along the outward normal. The atoms with lines are numbered, and the rest of the species and the slab's nearest atoms follow.", "cell_ang": [[12.576, 0.0, 0.0], [-6.288, 10.891, 0.0], [0.0, 0.0, 21.0]], "atoms": ["Al1 0.00 0.00 0.00", "C2 -1.82 -0.51 0.69", "C3 -2.89 0.58 0.94", "O4 0.11 0.08 -1.93", "C 1.91 2.15 0.95", "C 0.42 1.81 0.74", "H 2.06 3.09 1.50", "H 2.41 1.36 1.51", "H 2.47 2.25 0.01", "H -0.10 2.67 0.29", "H -0.04 1.75 1.74", "C 0.93 -2.78 0.93", "C 1.30 -1.30 0.81", "H 1.11 -3.34 0.01", "H 1.50 -3.30 1.71", "H -0.13 -2.91 1.19", "H 1.30 -0.87 1.83", "H 2.36 -1.20 0.52", "H -2.44 1.47 1.40", "H -3.38 0.91 0.02", "H -3.68 0.24 1.61", "H -2.29 -1.41 0.28", "H -1.47 -0.84 1.68", "H 0.84 0.72 -2.09", "H 2.09 -1.71 -1.25", "H 1.21 2.90 -1.25", "Al 0.43 -1.46 -3.01", "H -2.32 -0.28 -1.26", "H -0.33 -2.84 -1.26", "H -1.45 1.94 -1.22", "Al -1.41 0.64 -3.36", "H 1.67 -3.96 -2.09", "O 0.91 -4.57 -2.11", "H 3.21 0.28 -1.25", "O -4.49 1.65 -2.11", "H -3.74 2.28 -2.09", "O 3.61 3.20 -2.10", "H -2.82 -2.41 -2.08", "O 1.06 2.75 -2.18", "O -1.62 2.10 -2.15", "O -2.52 -0.34 -2.20", "O -0.94 -0.95 -4.22", "O 1.97 -1.92 -2.17", "O -0.70 -2.54 -2.09", "O 2.87 0.55 -2.11", "O 1.53 -0.48 -4.23", "O -0.20 1.76 -4.24"]}, "run_times": ["the ground state of a slab in VASP, in PBEsol and then r²SCAN and then HSE06, with its answer to a field (176 atoms): 1,664 s on 16 vCPUs (AMD EPYC).", "a core hole of a slab in VASP, in PBEsol and then r²SCAN and then HSE06, 4 runs (176 atoms): 804 to 1,190 s each on 16 vCPUs (AMD EPYC)."]}